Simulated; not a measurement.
{"formula": "Y3InC", "space_group": "Pm-3m", "property": "pair of antisites", "of": {"defect": "In and Y on each other's sites", "charge": 0}, "method": {"name": "r²SCAN supercell, relaxed in a fixed cell", "program": "dft", "known_error": "It wasn't checked against measurement; in our tests larger cells changed it by up to 0.52 eV, and may change it by more where the two atoms aren't neighbours or leave their sites."}, "notes": ["Two nearby atoms of unlike elements, from among In and Y, were exchanged in a supercell of 50 atoms that repeats every 11.0 Å, and all atoms were relaxed in the fixed cell."], "caution": "The crystal's structure or ground state is in some doubt; see the notes after the results.", "structure": {"cell": {"a": 4.919}, "sites": [["Y", "3c", 0, 0.5, 0.5], ["In", "1a", 0, 0, 0], ["C", "1b", 0.5, 0.5, 0.5]], "relaxed_in": "r²SCAN", "starting_structure": "a calculated one from the Materials Project"}, "values": {"energy_to_exchange_two_nearby_atoms_eV": 5.93}, "ground_state": {"method": "r²SCAN", "program": "dft", "energy_above_hull_meV_per_atom": 0, "magnetic_order": "none"}, "notes_on_the_results": {"notes": ["The pair is In–Y (3.48 Å), whose exchange takes 5.93 eV.", "The mean distance to the atoms that were nearest to each site goes from 3.48 to 3.52 Å with Y on In's site (11 Y and 1 In, which end at 3.25 to 3.63 Å) and from 2.46 to 2.52 Å with In on Y's site (2 C).", "A learned potential (PET-OMat) gave DFT its first guess, and found no other low minimum by pushing the atoms around this pair, leaving aside any in which it goes back.", "The remaining notes are on the crystal's structure and ground state.", "The ground state's bands, in r²SCAN, touch or overlap only slightly, and that functional can close a real gap."]}, "run_times": {"this_property": ["The learned potential PET-OMat, relaxations of a supercell with an antisite pair (50 atoms, 1 defect position): 23 s on 16 vCPUs (AMD EPYC).", "r²SCAN relaxation in a fixed cell, 2 runs (50 atoms, 18 k-points): 51 s (5 steps) and 3.7 min (6 steps) on 16 vCPUs (Intel Xeon).", "r²SCAN single point, 2 runs (5 atoms): 10 s (180 k-points) and 29 s (1,440 k-points) on 4 vCPUs (Intel Xeon).", "r²SCAN single point (50 atoms, 144 k-points): 7.8 min on 16 vCPUs (Intel Xeon).", "Together these used 3.4 vCPU-hours.", "Its runs, timed or not, include those on the perfect crystal."]}}